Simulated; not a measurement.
{"formula": "C12H8Ca2O6", "space_group": "P2_1/c", "property": "band gap under pressure", "method": {"name": "r²SCAN+rVV10, from cells of slightly less and more volume with the shape and atoms relaxed, at 0 K", "program": "dft", "known_error": "In our tests of r²SCAN on nine mostly stiff crystals without moments, the gap's dE/d ln V was on average 1.0 eV from the measured one and its dE/dP 7 meV per GPa, though a soft crystal's error per GPa can be many times that."}, "notes": ["The remaining notes are on the crystal's structure and ground state.", "The gap in r²SCAN+rVV10 is typically 20 to 30% too narrow, by our tests."], "caution": "Some of these results are doubtful; see the notes after them.", "values": {"gap_slope_with_pressure_meV_per_GPa": -38.8, "gap_slope_with_log_volume_eV": 1.19, "least_direct_gap_slope_with_log_volume_eV": 0.93, "hydrostatic_bulk_modulus_GPa": 30.8}, "structure": {"cell": {"a": 12.527, "b": 7.66, "c": 5.79, "beta": 95.12}, "sites": [["Ca", "4e", 0.0484, 0.1211, 0.2795], ["H", "4e", 0.1203, 0.725, 0.9843], ["H", "4e", 0.2465, 0.5963, 0.7153], ["H", "4e", 0.3733, 0.1429, 0.6287], ["H", "4e", 0.4294, 0.6559, 0.892], ["C", "4e", 0.1894, 0.0717, 0.8084], ["C", "4e", 0.2998, 0.0264, 0.9089], ["C", "4e", 0.3156, 0.5589, 0.6261], ["C", "4e", 0.3866, 0.0757, 0.7937], ["C", "4e", 0.4172, 0.5917, 0.7247], ["C", "4e", 0.4921, 0.0423, 0.8896], ["O", "4e", 0.0582, 0.6626, 0.9184], ["O", "4e", 0.1106, 0.027, 0.9192], ["O", "4e", 0.1784, 0.1581, 0.6227]], "relaxed_in": "r²SCAN+rVV10", "starting_structure": "a measured one from the Crystallography Open Database"}, "ground_state": {"method": "r²SCAN+rVV10", "program": "dft", "energy_above_hull_meV_per_atom": 125, "band_gap_eV": 2.81, "magnetic_order": "none"}, "notes_on_the_results": {"notes": ["With 2% less and more volume (steps of 0.02 in ln V), and the shape and atoms relaxed, the pressure changes by +0.63 and −0.60 GPa, which is a bulk modulus of 30.8 GPa. Each 1% of volume changes a by 0.31%, b by 0.55% and c by 0.21%, and the angles too.", "The r²SCAN+rVV10 gap changes by −24 meV when squeezed and by +24 meV when stretched, so dE/d ln V is 1.19 eV and dE/dP is −38.8 meV per GPa.", "The least direct gap changes by −18 meV when squeezed and by +19 meV when stretched, so its dE/d ln V is 0.93 eV and its dE/dP is −30.2 meV per GPa.", "A slope of under 1 eV in the volume is within the method's error, so even its sign is unsure."]}, "run_times": {"this_property": ["r²SCAN+rVV10 relaxation in a fixed cell, 7 runs (56 atoms, 72 k-points): from 30 s (4 steps) to 1.8 min (7 steps) on 16 vCPUs, summing to 6.7 min.", "r²SCAN+rVV10 single point with band energies, 3 runs (56 atoms, 16 k-points, bands at 42 k-points): 19 to 20 s each on 16 vCPUs, summing to 58 s.", "Together these used 2.1 vCPU-hours."]}}